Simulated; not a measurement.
{"formula": "Y6TaO12", "space_group": "R-3", "property": "band gap", "method": {"name": "HSE06, without phonons or spin–orbit coupling, but for the values that name the coupling", "program": "dft", "known_error": "We have no test on such magnets, and in our tests on 44 magnetic insulators of 3d metals HSE06 missed the measured gap by 0.7 eV on average."}, "notes": ["Whether the gap is direct is judged in the zone of the magnetic cell, which is twice as large as the crystal's primitive cell and folds its bands.", "That is with the moments along c, and is only an estimate, since a magnet's band edges may be other states in the two methods.", "The remaining notes are on the crystal's structure and ground state.", "r²SCAN can choose the wrong magnetic order, or give one to a crystal that really has none."], "caution": "The crystal's structure or ground state is in some doubt; see the notes after the results.", "structure": {"cell": {"a": 9.79, "c": 9.299}, "sites": [["Y", "18f", 0.0513, 0.2607, 0.6499], ["Ta", "3a", 0, 0, 0], ["O", "18f", 0.04, 0.2255, 0.3996], ["O", "18f", 0.0403, 0.1919, 0.8891]], "relaxed_in": "r²SCAN", "starting_structure": "a calculated one from the Alexandria database"}, "values": {"band_gap_eV": 1.7, "gap_type": "indirect", "least_direct_gap_eV": 1.73, "band_gap_with_spin_orbit_eV": 1.7, "sizes_of_the_largest_moments_within_atomic_spheres_μB": {"O": 0.45}}, "ground_state": {"method": "r²SCAN", "program": "dft", "energy_above_hull_meV_per_atom": 20, "band_gap_eV": 0.64, "band_gap_with_spin_orbit_eV": 0.63, "magnetic_order": "antiferromagnetic"}, "notes_on_the_results": {"notes": ["Spin–orbit coupling doesn't change the gap in r²SCAN on this structure, and so is taken not to change HSE06's.", "The remaining notes are on the crystal's structure and ground state.", "In its magnetic order, a distortion strains the crystal by up to 2.1% and shifts atoms by up to 0.08 Å, which is averaged out in the structure that is given."]}, "run_times": {"this_property": ["HSE06 single point with band energies (38 atoms, 18 k-points, bands at 5 k-points, spin-polarised): 5.7 min on 32 vCPUs (AMD EPYC)."]}}